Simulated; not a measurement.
{"formula": "Tc", "space_group": "P6_3/mmc", "property": "the elastic constants, and the bulk, shear and Young's moduli", "method": {"name": "small strains, starting from the crystal as relaxed in BEEF-vdW", "program": "VASP 6.6.1", "run_in": "BEEF-vdW", "as_run": ["VASP strained the relaxed crystal, in BEEF-vdW."], "in_general": "The cell is strained slightly along each independent direction, its atoms are relaxed, and the elastic constants are read from the stresses, in the ground state's own method and magnetic order. The moduli are Hill's means for a dense polycrystal at 0 K. They say how a perfect crystal gives at first, and nothing of when it yields or breaks. Our DFT code, VASP or ABINIT gives the forces and stresses, and our own scripts fit the constants to them. Outside our DFT code they also relax the atoms, and they correct VASP's stress for its cutoff."}, "notes": ["VASP strained the relaxed crystal, in BEEF-vdW."], "values": {"bulk_modulus_in_GPa": 288, "shear_modulus_in_GPa": 132, "Young's_modulus_in_GPa": 343}, "structure": {"cell": {"a": 2.758, "c": 4.414}, "sites": [["Tc", "2c", "1/3", "2/3", 0.25]], "relaxed_in": "BEEF-vdW", "starting_structure": "a measured one from the Crystallography Open Database"}, "notes_on_the_results": {"notes": ["Elastic constants in GPa (atoms relaxed under strains of about 2%, x along a and y in the plane of a and b): C₁₁ = 470, C₁₂ = 221, C₁₃ = 169, C₃₃ = 532, C₄₄ = 119.", "A polycrystal, by Hill's mean: bulk modulus 288 GPa, shear modulus 132 GPa, Young's modulus 343 GPa, Poisson's ratio 0.30."]}, "run_times": {"this_calculation": ["The learned potential PET-OMat, finite-difference Hessian to precondition DFT's relaxation, 4 runs (2 atoms): 1 to 9 s each on 4 vCPUs (AMD EPYC), summing to 20 s.", "VASP, BEEF-vdW relaxation in a fixed cell for the elastic constants, 4 runs (2 atoms, 17,100 k-points): from 58 s (1 step) to 83 min (11 steps) on 16 vCPUs, summing to 2.1 h.", "Together these used 34 vCPU-hours."]}}